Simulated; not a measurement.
{"formula": "HgCd2Te3", "space_group": "Cmc2_1", "property": "band gap under pressure", "method": {"name": "r²SCAN+rVV10, from cells of slightly less and more volume with the shape and atoms relaxed, at 0 K", "program": "dft", "known_error": "In our tests of r²SCAN on nine mostly stiff crystals without moments, the gap's dE/d ln V was on average 1.0 eV from the measured one and its dE/dP 7 meV per GPa, though a soft crystal's error per GPa can be many times that."}, "notes": ["The remaining notes are on the crystal's structure and ground state.", "The ground state's two gaps alone don't show whether spin–orbit coupling has inverted the bands.", "Without spin–orbit coupling, a narrow gap in r²SCAN+rVV10 of a compound of Sb, Te, Hg or Tl can be too wide as well as too narrow.", "With spin–orbit coupling a gap in r²SCAN+rVV10 is usually too narrow, unless the bands are inverted, so it needn't be nearer the real one than the gap without."], "caution": "Some of these results are doubtful; see the notes after them.", "values": {"gap_slope_with_pressure_meV_per_GPa": 69.8, "gap_slope_with_log_volume_eV": -2.97, "least_direct_gap_slope_with_log_volume_eV": -2.97, "hydrostatic_bulk_modulus_GPa": 42.6}, "structure": {"cell": {"a": 13.802, "b": 7.971, "c": 7.563}, "sites": [["Hg", "4a", 0, 0.1668, 0], ["Cd", "8b", 0.1669, 0.3333, 0.4988], ["Te", "4a", 0, 0.167, 0.374], ["Te", "8b", 0.1669, 0.3338, 0.8723]], "relaxed_in": "r²SCAN+rVV10", "starting_structure": "a calculated one from the Open Quantum Materials Database"}, "ground_state": {"method": "r²SCAN+rVV10", "program": "dft", "energy_above_hull_meV_per_atom": 8, "band_gap_eV": 0.66, "band_gap_with_spin_orbit_eV": 0.41, "magnetic_order": "none"}, "notes_on_the_results": {"notes": ["With 2% less and more volume (steps of 0.02 in ln V), and the shape and atoms relaxed, the pressure changes by +0.89 and −0.81 GPa, which is a bulk modulus of 42.6 GPa. Each 1% of volume changes a by 0.34%, b by 0.35% and c by 0.31%.", "The r²SCAN+rVV10 gap changes by +59 meV when squeezed and by −59 meV when stretched, so dE/d ln V is −2.97 eV and dE/dP is 69.8 meV per GPa.", "The gap stays direct, so the least direct gap has nearly the same slope.", "Spin–orbit coupling may invert the bands, and these values, which leave it out, could then be far off."]}, "run_times": {"this_property": ["r²SCAN+rVV10 relaxation in a fixed cell, 8 runs (12 atoms, 90 k-points): from 17 s (1 step) to 41 s (4 steps) on 16 vCPUs (AMD EPYC), summing to 3.9 min.", "r²SCAN+rVV10 single point with band energies, 3 runs (12 atoms, 60 k-points, bands at 27 k-points): 15 to 17 s each on 16 vCPUs (AMD EPYC), summing to 48 s.", "Together these used 74 vCPU-minutes."]}}